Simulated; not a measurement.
{"formula": "GaS", "space_group": "P6_3/mmc", "property": "the band gap as a Kohn–Sham gap plus an explicit derivative discontinuity", "method": {"name": "the GLLB-SC potential, starting from the crystal as relaxed in r²SCAN+rVV10", "program": "GPAW 26.7.0", "run_in": "GLLB-SC", "in_general": "Kuisma and colleagues' potential (2010) models exact exchange, and jumps when an electron is added. It runs self-consistently on the ground state's structure, in any antiferromagnetic order, without spin–orbit coupling. Against measured gaps (Tran and Blaha's list, 2017), at measured cells, ours err by 0.35 eV without bias for 29 common s–p semiconductors. They average 0.8 eV too high for 19 wide-gap insulators, and 0.9 too low for four copper(I) compounds. GPAW gives the levels and the discontinuity, and our own scripts find the band edges. Any check in JDFTx uses pseudopotentials from an atomic solver of our own, since it can't read GPAW's files."}, "structure": {"cell": {"a": 3.579, "c": 15.565}, "sites": [["Ga", "4f", "1/3", "2/3", 0.1717], ["S", "4f", "1/3", "2/3", 0.6029]], "relaxed_in": "r²SCAN+rVV10", "starting_structure": "a measured one from the Crystallography Open Database"}, "values": {"band_gap_in_GLLB-SC_in_eV": 2.71, "excess_of_the_least_direct_gap_over_the_band_gap_in_GLLB-SC_in_eV": 0.28}, "notes_on_the_results": {"notes": ["Band gap in GLLB-SC, by GPAW, on the structure that r²SCAN+rVV10 gave: 2.71 eV, indirect, from Γ to M. The least direct gap is 2.98 eV, at Γ.", "The Kohn–Sham levels lie 1.92 eV apart, and the derivative discontinuity raises the empty ones by 0.78 eV.", "Band gap in r²SCAN+rVV10 itself, by our DFT code in the ground state: 1.86 eV, indirect, from Γ to M."]}, "run_times": {"this_calculation": ["GPAW, GLLB-SC ground state and band-edge search (8 atoms, 98 k-points): 51 s on 16 vCPUs (Intel Xeon)."]}}